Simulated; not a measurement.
{"step": "cyclo[CH2CH2CH2CHCH]* → cyclo[CH2CH2CHCHCH]* + H*", "face": "HfSi(210)", "about": "Part of a network of reactions for the thermal atomic layer deposition of HfSi on itself. The slab was cut from the crystal at rev-vdW-DF2's lattice (a = 6.878, b = 3.778, c = 5.234 Å), and is 6.0 Å thick, with its lowest 42% of atoms held and Si outermost. In rev-vdW-DF2 it had the lowest surface energy of 39 endings of 9 low-index faces that aren't polar, each in its smallest cell, at chemical potentials midway between those of the film's equilibria with its two neighbouring solids. In rev-vdW-DF2's tests of this slab with Cl, CO and an adatom, a finer k-mesh than the energies' moved an energy of adsorption by up to 0.004 eV (0.2%), a wider cell (where the site was the same) by 0.009 eV (0.5%), and more held layers by 0.07 eV (4.1%), where the percentages are of those energies' mean size.", "method": "Plane-wave PAW DFT in our DFT code. rev-vdW-DF2 made the structures and vibrations, from starts that learned potentials proposed, and r²SCAN+rVV10, optB88-vdW and RPBE are single points on those structures. optB88-vdW is close kin to rev-vdW-DF2, so their agreement shows little, and RPBE has no dispersion, so it binds large fragments too weakly. A star marks what is adsorbed. Each fragment is alone in its cell on a clean face, where a film that grows is crowded and rough. Energies are electronic, with no zero-point energy unless they say so. The slab is Hf24Si24, with its lowest 20 atoms held, in a cell of 1.07 nm² by 22.5 Å, with a dipole correction. Its k-mesh is 2×2 shifted for structures and 3×3 for energies, which are extrapolated from a Gaussian smearing of 0.2 eV. Each energy had a search for lower electronic states. rev-vdW-DF2's also tested for a magnet, and the other methods have spin only where it found one. Wavenumbers are with the slab held still, so by the reduced mass the stretch of a bond to one of its atoms is too low, by up to about half where that atom is much the lighter. Reactants and products are each at their lowest found, and apart, from runs that aren't among those timed here. Free molecules and solids were relaxed in rev-vdW-DF2 too, in cells and meshes of their own, and each method has one cutoff for them and the slab. Atoms count as bonded within 1.22 times the sum of their covalent radii plus 0.1 Å, and hollows of different stacking aren't told apart.", "search": "The learned potential PET-MAD began 18 scans and 40 guesses with the bonds half made, and refined the lowest, which it also tried at 24 other places. Another learned potential climbed from 32 copies of the lowest tops. DFT tried 3 of the lowest paths, and a lower one may exist. Moves between sites and conformers are taken to be faster than the step. One calculator jumped between all these structures, which is the likely cause of any warning on its trajectory's energy.", "known_errors": ["Against 15 barriers of small molecules on Ru, Rh, Ir and NiAl, derived from measurements (three are those of functionals that match molecular beams, one of them RPBE), the mean absolute error was 0.41 eV (46% of the mean size) in rev-vdW-DF2, 0.50 (55%) in r²SCAN+rVV10, 0.35 (39%) in optB88-vdW and 0.16 (18%) in RPBE. On average rev-vdW-DF2 put the 7 from the gas 0.56 eV (77%) too low, the 5 splittings on the surface 0.29 eV (31%) too low and the 3 recombinations 0.28 eV (22%) too high. In rev-vdW-DF2, 29 differences between them of over 0.2 eV (0.87 on average) were 58% off, and 86% had the right sign. So rev-vdW-DF2 missed our pass mark (0.2 eV and 25%, with differences under 50% off and 85% right in sign). RPBE met it. Trends between faces are barely tested. No measured case had a halogen, a precursor or a large ligand, or was on Mo or a silicide.", "A random 162 steps were searched again on PET-MAD alone, about three times as hard and from another seed. In rev-vdW-DF2 its top was over 0.1 eV lower (about 14% of a typical barrier) in 24, and that much higher in 11. Only 10 of the lower ones were converged saddles that lead to the products, and those were at most 0.5 eV lower.", "As a test of the program alone, VASP made r²SCAN+rVV10 single points on the same structures for 1099 steps of smaller fragments without spin. Its barriers differed from our DFT code's by a mean 0.004 eV (0.6% of their mean size), and by at most 0.03."], "outcome": "The top is a saddle that was converged on DFT's forces, with a negative curvature along its mode. DFT relaxations from its two sides gave the structures before and after it. Those could stop at 0.05 eV/Å, so either may be a shelf and no true minimum.", "top_above_the_reactants_eV": {"rev-vdW-DF2": 0.84, "r²SCAN+rVV10": 0.9, "optB88-vdW": 0.96, "RPBE": 1.22, "range": "0.38 eV, 39% of their mean size (0.12 eV without RPBE)"}, "top_above_the_free_molecule_eV": {"rev-vdW-DF2": -0.11, "r²SCAN+rVV10": -0.12, "optB88-vdW": -0.05, "RPBE": 1.18, "range": "1.30 eV, 356% of their mean size (0.07 eV without RPBE)", "signs": "differ, but only by RPBE's"}, "reaction_energy_eV": {"rev-vdW-DF2": 0.49, "r²SCAN+rVV10": 0.53, "optB88-vdW": 0.59, "RPBE": 0.85, "range": "0.36 eV, 59% of their mean size (0.10 eV without RPBE)", "signs": "agree"}, "rates": {"about": "By transition-state theory, at kT/h over the highest in free energy of the top and the two sides, with no tunnelling, diffusion or count of equivalent paths. Where two fragments meet, a constant is per site, and is to be multiplied by both coverages. The adsorbate's atoms vibrate harmonically on a rigid slab, with imaginary modes and those under 50 cm⁻¹ raised to that, which understates the entropy of what is loosely bound.", "°C": [200, 300, 400], "forward": {"rev-vdW-DF2_zero_point_change_to_the_top_eV": -0.18, "rev-vdW-DF2_prefactor_over_the_top_at_300_°C_per_s": "7.3e+11", "log10_rate_constant_per_s": {"rev-vdW-DF2": [4.7, 6.0, 6.9], "r²SCAN+rVV10": [4.1, 5.5, 6.5], "optB88-vdW": [3.5, 5.0, 6.0], "RPBE": [0.7, 2.7, 4.1], "range": [4.0, 3.3, 2.8], "range_without_RPBE": [1.2, 1.0, 0.9]}}, "backward": {"rev-vdW-DF2_zero_point_change_to_the_top_eV": 0.0, "rev-vdW-DF2_prefactor_over_the_top_at_300_°C_per_s": "4.1e+12", "log10_rate_constant_per_s": {"rev-vdW-DF2": [8.8, 9.5, 10.0], "r²SCAN+rVV10": [8.6, 9.3, 9.8], "optB88-vdW": [8.6, 9.3, 9.8], "RPBE": [8.6, 9.3, 9.8], "range": [0.2, 0.2, 0.2], "range_without_RPBE": [0.2, 0.2, 0.2]}}, "from_the_gas": {"about": "Of an ideal gas that is trapped at every collision, and then either leaves or takes this step, on 15 sites a nm².", "collisions_per_site_and_s_at_10_Pa": [9800.0, 8900.0, 8200.0], "log10_chance_per_collision": {"rev-vdW-DF2": [-2.5, -2.9, -3.1], "r²SCAN+rVV10": [-2.5, -2.9, -3.1], "optB88-vdW": [-3.2, -3.5, -3.6], "RPBE": [-16.3, -14.3, -12.8], "range": [13.8, 11.4, 9.7], "range_without_RPBE": [0.7, 0.6, 0.5]}}}, "in_rev-vdW-DF2": {"apart": {"cyclo[CH2CH2CH2CHCH]*": "C to 1 Hf", "cyclo[CH2CH2CHCHCH]*": "C to 2 Hf; H to 1 Hf; C to 1 Hf; C to 1 Si", "H*": "H to 2 Hf"}, "along_the_path": {"before": {"eV_against_the_top_on_the_structures_mesh": -0.52, "parting_C11–H12_Å": 1.13, "bonded": "C to 1 Hf (×2); C to 1 Hf and 1 Si"}, "top": {"eV_against_the_top_on_the_structures_mesh": 0.0, "parting_C11–H12_Å": 1.69, "bonded": "C to 1 Hf (×2); C to 1 Hf and 1 Si; H to 2 Hf"}, "after": {"eV_against_the_top_on_the_structures_mesh": -0.26, "parting_C11–H12_Å": 2.5, "bonded": "C to 1 Hf (×2); C to 1 Si; H to 2 Hf"}}, "at_the_top": {"bonds_to_the_slab_Å": {"C1–Hf(s)": [2.35], "C3–Si(s)": [2.13], "C3–Hf(s)": [2.77], "C11–Hf(s)": [2.62], "H12–Hf(s)": [1.98, 2.31]}, "own_bonds_Å": {"C1–C3": 1.49, "C3–C5": 1.55, "C5–C8": 1.55, "C1–C11": 1.42, "C8–C11": 1.52}, "bader_charge_e": -0.91, "bader_charges_e": {"C1": -0.23, "C3": -0.44, "C5": 0.04, "C8": 0.04, "C11": -0.09}, "work_function_eV": {"clean": 4.4, "with_it": 3.68}, "d_band_centre_of_the_bonded_atoms_when_clean_eV": 1.42, "largest_move_of_a_slab_atom_Å": 0.15, "wavenumbers_cm-1": "810i 80 100 127 200 204 317 340 525 587 676 688 748 772 858 885 912 974 997 1019 1037 1072 1117 1185 1188 1223 1260 1299 1363 1404 1423 1434 2811 2921 2952 2961 2985 3075 3122", "structure_Å": "C1 0.00 0.00 2.00; H2 0.98 -0.44 2.18; C3 -1.24 -0.80 1.86; H4 -1.15 -1.77 2.38; C5 -2.39 0.11 2.38; H6 -2.83 -0.32 3.29; H7 -3.24 0.19 1.67; C8 -1.75 1.49 2.65; H9 -2.30 2.32 2.17; H10 -1.74 1.71 3.74; C11 -0.31 1.37 2.20; H12 -0.27 2.23 0.74; H13 0.45 2.05 2.58; Hf(s) -0.13 0.55 -0.29; Si(s) -1.81 -1.73 0.03; Hf(s) 0.50 3.71 -0.85"}}, "notes": ["No barrier was sought between the gas and its adsorbed state."], "run_times": ["a search for a fragment's poses with the learned potential PET-MAD (61 atoms): 487 s on 16 vCPUs (AMD EPYC).", "a search for a step's saddles with the learned potential PET-MAD (61 atoms): 769 s on 16 vCPUs (Intel Xeon).", "rev-vdW-DF2 search for a saddle and its ends in our DFT code, with the learned potential PET-MAD choosing the steps (61 atoms): 750 s on 16 vCPUs (Intel Xeon).", "rev-vdW-DF2 relaxation of a slab in our DFT code (48 atoms): 69 s on 16 vCPUs (Intel Xeon).", "rev-vdW-DF2 single point on a slab in our DFT code, with a search for lower electronic states, 3 runs (48 to 61 atoms): 25 to 447 s each on 16 vCPUs (Intel Xeon).", "r²SCAN+rVV10 single point on a slab in our DFT code, with a search for lower electronic states, 2 runs (48 to 61 atoms): 90 to 173 s each on 16 vCPUs (AMD EPYC, Intel Xeon).", "optB88-vdW single point on a slab in our DFT code, with a search for lower electronic states, 2 runs (48 to 61 atoms): 50 to 91 s each on 16 vCPUs (AMD EPYC, Intel Xeon).", "RPBE single point on a slab in our DFT code, with a search for lower electronic states, 2 runs (48 to 61 atoms): 24 to 29 s each on 16 vCPUs (AMD EPYC, Intel Xeon).", "searches for saddles and their ends with a learned potential, and not DFT (61 atoms): 17 s on one shared H100.", "rev-vdW-DF2 force constants of an adsorbate by finite differences in our DFT code, 3 runs (61 atoms): 196 to 725 s each on 16 vCPUs (AMD EPYC, Intel Xeon)."]}